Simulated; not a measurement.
{"formula": "SrIrF6", "space_group": "P-1", "property": "refractive index and optical absorption", "method": {"name": "r²SCAN by independent particles, moved to HSE06's gap, without excitons, local fields, phonons or spin–orbit coupling", "program": "dft", "known_error": "We have no test on magnets, and in our tests on 54 other crystals with direct gaps over 1.2 eV, it missed the refractive index measured below the gap by 3% on average."}, "notes": ["Spin–orbit coupling, which is left out, may change the gap and this spectrum.", "The onsets share the error of HSE06's gap. In our one test on a magnet of a 4d or 5d metal HSE06's gap was about 2 eV wider than the measured one, and in 44 magnetic insulators of 3d metals it missed by 0.7 eV on average.", "Coordinates of k are in the reciprocal axes of the conventional cell.", "The remaining notes are on the crystal's structure and ground state.", "With spin–orbit coupling a gap in r²SCAN is usually too narrow, so it needn't be nearer the real one than the gap without.", "The magnetic orders were compared without spin–orbit coupling, which is strong on Ir, and can change which is lowest.", "r²SCAN can choose the wrong magnetic order, or give one to a crystal that really has none."], "caution": "Some of these results are doubtful; see the notes after them.", "values": {"refractive_index_at_long_wavelengths": 1.68, "electronic_permittivity": 2.83, "refractive_index_at_589_nm": 1.76, "refractive_index_at_589_nm_by_polarisation": {"at 36° from a": 1.68, "at 42° from c": 1.77, "at 18° from b": 1.83}, "birefringence_at_long_wavelengths": 0.095, "birefringence_at_589_nm": 0.149, "abbe_number": null, "onset_of_direct_absorption_at_1_per_μm_eV": 2.23, "onset_above_band_gap_eV": 0.1, "onset_of_direct_absorption_at_10_per_μm_eV": 5.18, "direct_absorption_at_589_nm_per_μm": 0, "efficiency_of_an_ideal_solar_cell_0.5_μm_thick_by_direct_absorption_percent": 5.2}, "structure": {"cell": {"a": 4.599, "b": 4.791, "c": 4.821, "alpha": 97.49, "beta": 97.37, "gamma": 97.99}, "sites": [["Sr", "1a", 0, 0, 0], ["Ir", "1h", 0.5, 0.5, 0.5], ["F", "2i", 0.1553, 0.5602, 0.2567], ["F", "2i", 0.2589, 0.1587, 0.5621], ["F", "2i", 0.4436, 0.75, 0.8434]], "relaxed_in": "r²SCAN", "starting_structure": "a guess, made by putting other elements into another crystal's structure, and relaxing or resizing it with learned potentials"}, "ground_state": {"method": "r²SCAN", "program": "dft", "energy_above_hull_meV_per_atom": 0, "magnetic_order": "ferromagnetic", "kind_of_order_is_decided_in_this_method": false}, "notes_on_the_results": {"notes": ["Every transition is moved up by 1.58 eV, which makes the least direct gap 2.23 eV, as in HSE06. The band gap in HSE06 is 2.14 eV, and without phonons nothing is absorbed between the two.", "The transition across r²SCAN's least direct gap, at a point near k = (0.28, −0.36, 0.32), is forbidden or nearly so: its Kane energy 2|p|²/m is under 0.01 eV. No transition at that point up to 3.0 eV higher has a mean Kane energy of 1 eV.", "The polarisations' onsets lie close together: their spread, from where one reaches 1 per μm to where all do, is 0.01 eV.", "Up to 9 eV, the mean ε₂, smoothed by 0.1 eV, has peaks of 1.1 at 5.4 eV and 1.3 at 6.2 eV.", "The mean index doesn't rise from 656 nm to 486, where it is 1.72 and 1.65, so it has no Abbe number.", "Sunlight (AM1.5G) offers 11.8 mA/cm² above the band gap of 2.14 eV, of which a film 500 nm thick on a mirror, with no reflection at its front, absorbs 3.1 by direct transitions. With only the radiative loss of a perfect absorber with that gap, a film's efficiency would be 5.2%. That is as uncertain as the absorption near the edge.", "The shift exceeds the gap that it corrects, so the strength of the absorption near the edge is uncertain. Where that absorption is strong, the index is uncertain too, even at long wavelengths. In a magnet one shift for all transitions is crude, and those within an ion's own shell, which colour many such crystals, are missing. If p, d or f levels of Ir form a band edge, spin–orbit coupling mixes them, which can brighten a weak or forbidden transition, though not one that parity forbids.", "The remaining notes are on the crystal's structure and ground state.", "The crystal's relaxation began in space group R-3 with 8 atoms in the primitive cell, and didn't keep that symmetry.", "The magnetic order is undecided, since the lowest states are too close to rank with confidence.", "Without a U, the gap in r²SCAN of a compound with moments on an open d shell can be several times too narrow."]}, "run_times": {"this_property": ["HSE06 single point with band energies (8 atoms, 75 k-points, bands at 10 k-points, spin-polarised): 26 s on 16 vCPUs (AMD EPYC).", "r²SCAN single point with independent-particle optics (8 atoms, 420 k-points, 210-point k-mesh for the optics, 69 bands, k·p interpolation between the k-points, spin-polarised): 35 s on 16 vCPUs (AMD EPYC).", "r²SCAN single point with independent-particle optics (8 atoms, 420 k-points, 1 k-point for the optics, 21 empty bands, spin-polarised): 45 s on 16 vCPUs (AMD EPYC).", "Together these used 28 vCPU-minutes."]}}